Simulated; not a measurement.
{"formula": "Y3Ir", "space_group": "Pnma", "property": "orbital make-up of the electronic states", "method": {"name": "r²SCAN, with Löwdin's projections of the states", "program": "our DFT code", "known_error": "In our tests on 61 crystals, our DFT code and VASP agreed within 0.05 eV on a centre and 1 point on a share nine times in ten, but another choice of orbitals often changes a share by 10 to 60% of itself, and typically moves a centre by 0.1 eV, or by 0.3 for an early metal's d and 0.7 for a metal's p."}, "notes": ["Our DFT code projects the states on free atoms' orbitals, made orthogonal by Löwdin's method, and our own script averages over energy, so counts and shares are approximate.", "A shell's centre is the mean energy of the middle 80% of its filled states, over all its element's atoms, and its marks are the means around their 10% and 90% points. Its count includes its share of the bonds, so a formally empty shell has one too.", "Energies are from the Fermi level, and states are counted down to −12 eV, or −17 for Y 4d. A shell may have gaps between its marks, so its centre is a mean and needn't be a level. Weight in a distant band can pull a mark far out, and the centre too.", "Densities of states are of both spins, and are converged to about 5%, except beside narrow peaks and in dips. Those at the Fermi level are averaged over about 0.1 eV, so beside a steep edge they take in its tail.", "The rest of the states lies in shells that aren't named, such as most elements' outer s, or in no orbital, as between the atoms. Most metals' empty p shells aren't projected on, so their neighbours' counts and shares take in part of that weight.", "The d shell of Y is wide enough to take in part of the neighbours' states, so its weight in the filled states and at the Fermi level can be too high.", "These states are calculated without spin–orbit coupling, which would split Ir 5d."], "caution": "The crystal's structure or ground state is in some doubt; see the notes after the results.", "structure": {"cell": {"a": 7.242, "b": 9.297, "c": 6.456}, "sites": [["Y", "4c", 0.0388, 0.25, 0.1312], ["Y", "8d", 0.173, 0.0644, 0.6775], ["Ir", "4c", 0.3848, 0.25, 0.9607]], "relaxed_in": "r²SCAN", "starting_structure": "a calculated one from the Materials Project"}, "values": {"filled_shells": {"Y 4d": {"electrons_per_atom": 2.0, "centre_eV": -1.76, "lower_mark_eV": -3.5, "upper_mark_eV": -0.2}, "Ir 5d": {"electrons_per_atom": 8.1, "centre_eV": -2.85, "lower_mark_eV": -3.3, "upper_mark_eV": -2.1}}, "states_at_the_fermi_level_per_eV_per_atom": 0.98, "mean_states_per_eV_per_atom_in_ranges_from_the_fermi_level": {"−1.5 to 0 eV": 0.66, "−0.3 to 0 eV": 0.88, "0 to 0.3 eV": 1.03, "0 to 1.5 eV": 1.15}, "shares_at_the_fermi_level_percent": {"Y 4d": 79, "Ir 5d": 6, "the rest": 15}, "states_at_the_fermi_level_per_eV_per_atom_of_its_element": {"Y 4d": 1.03, "Ir 5d": 0.25}}, "ground_state": {"method": "r²SCAN", "program": "our DFT code", "energy_above_hull_meV_per_atom": 2, "magnetic_order": "none"}, "notes_on_the_results": {"notes": ["Within 1.5 eV of the Fermi level the density of states, per eV and atom and averaged over about 0.1 eV, is highest (1.41) at +1.40 eV. Within 1.5 eV of the Fermi level it is lowest (0.37) at −1.15 eV.", "The remaining notes are on the crystal's structure and ground state.", "Spin–orbit coupling takes the ground state's density of states at the Fermi level from 0.98 to 0.78 per eV per atom. So large a change may come from a sharp peak, and is then unreliable."]}, "run_times": {"this_property": ["Our DFT code, r²SCAN single point with density of states (16 atoms, 120 k-points, 630-point k-mesh for the density of states): 37 s on 16 vCPUs (AMD EPYC)."]}}